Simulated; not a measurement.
{"formula": "Mn2RuGe", "space_group": "F-43m", "property": "Bader charges", "method": {"name": "r²SCAN, with Bader's analysis of the density", "program": "our DFT code", "known_error": "In our tests on over 100 crystals, our DFT code's and VASP's mean charges of an element differed by 0.01 e in the median, and by about 0.3 e at most, in perchlorates, where our DFT code's match a calculation with all the electrons."}, "notes": ["Sites are numbered by element in the order of the structure's list, and are given only where an element's atoms differ by 0.05 e or more.", "A Bader charge is not an oxidation state: in a salt it's usually smaller, and in an alloy it also counts how the atoms share the space.", "Our own script averages the atoms' charges, and gives any maximum of the density on a bond between two like atoms of a non-metal or metalloid to those atoms.", "Electrons between the atoms, as in an electride, count as an atom's unless the density has a maximum there.", "The remaining notes are on the crystal's structure and ground state.", "r²SCAN can give a metal moments that are too large, or that the real one lacks, and can choose the wrong order.", "r²SCAN's large moments on Mn made several metals' volumes over 5% too large in our tests."], "caution": "The crystal's structure or ground state is in some doubt; see the notes after the results.", "structure": {"cell": {"a": 6.002}, "sites": [["Mn", "4a", 0, 0, 0], ["Mn", "4c", 0.25, 0.25, 0.25], ["Ru", "4b", 0.5, 0.5, 0.5], ["Ge", "4d", 0.75, 0.75, 0.75]], "relaxed_in": "r²SCAN", "starting_structure": "a calculated one from the Materials Project"}, "values": {"mean_charges_e": {"Mn": 0.53, "Ru": -0.81, "Ge": -0.25}, "charges_of_unlike_sites_e": {"Mn1": 0.49, "Mn2": 0.57}, "mean_basin_volumes_Å3": {"Mn": 11.0, "Ru": 17.2, "Ge": 14.7}}, "ground_state": {"method": "r²SCAN", "program": "our DFT code", "energy_above_hull_meV_per_atom": 35, "magnetic_order": "antiferromagnetic"}, "notes_on_the_results": {"notes": ["The remaining notes are on the crystal's structure and ground state.", "In its magnetic order, a distortion strains the crystal by up to 0.6% and shifts atoms by up to 0.04 Å, which is averaged out in the structure that is given."]}, "run_times": {"this_property": ["Our DFT code, r²SCAN single point with Bader charges (8 atoms, 864 k-points, spin-polarised): 73 s on 4 vCPUs (AMD EPYC)."]}}